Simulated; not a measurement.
{"formula": "Ba2InAsSe5", "space_group": "Cmc2_1", "property": "electric field gradients and quadrupole couplings", "method": {"name": "r²SCAN+rVV10", "program": "dft", "known_error": "In our tests on 74 crystals, 83 quadrupole couplings of various elements lay typically 10% from the measured ones, and within 25% four times in five, though small ones can be far off."}, "notes": ["The gradients are for atoms at rest. Vzz is the tensor's principal value of largest size. A coupling is the size of eQVzz/h, for the isotope's tabulated quadrupole moment Q (Stone, IAEA, INDC(NDS)-0833, 2021). A site's number counts its element's sites in the structure's order.", "Spin–orbit coupling is left out, which can move the gradients at and beside In. In our tests it moved some heavy elements' by next to nothing, and Bi's in Bi₂Se₃ by over half.", "The remaining notes are on the crystal's structure and ground state.", "The gap in r²SCAN+rVV10 is typically 20 to 30% too narrow, by our tests."], "structure": {"cell": {"a": 4.229, "b": 18.845, "c": 13.047}, "sites": [["Ba", "4a", 0, 0.1144, 0], ["Ba", "4a", 0, 0.1316, 0.3877], ["In", "4a", 0, 0.435, 0.2384], ["As", "4a", 0, 0.2229, 0.6702], ["Se", "4a", 0, 0.0443, 0.627], ["Se", "4a", 0, 0.2832, 0.0411], ["Se", "4a", 0, 0.3064, 0.3191], ["Se", "4a", 0, 0.3495, 0.6913], ["Se", "4a", 0, 0.4974, 0.9087]], "relaxed_in": "r²SCAN+rVV10", "starting_structure": "a calculated one from the Alexandria database"}, "values": {"sites": {"Ba1": {"Vzz_1e21_V_per_m2": -8.94, "asymmetry": 0.02, "isotope": "137Ba", "quadrupole_coupling_size_MHz": 51.0, "highest_NQR_line_MHz": 25.5}, "Ba2": {"Vzz_1e21_V_per_m2": 2.99, "asymmetry": 0.66, "isotope": "137Ba", "quadrupole_coupling_size_MHz": 17.0, "highest_NQR_line_MHz": 9.11}, "In": {"Vzz_1e21_V_per_m2": 5.33, "asymmetry": 0.5, "isotope": "115In", "quadrupole_coupling_size_MHz": 99.5, "highest_NQR_line_MHz": 16.2}, "As": {"Vzz_1e21_V_per_m2": -12.4, "asymmetry": 0.26, "Vzz_axis": "along b (towards a neighbouring Se)", "isotope": "75As", "quadrupole_coupling_size_MHz": 93.2, "highest_NQR_line_MHz": 47.1}, "Se1": {"Vzz_1e21_V_per_m2": -21.9, "asymmetry": 0.77}, "Se2": {"Vzz_1e21_V_per_m2": -28.0, "asymmetry": 0.68}, "Se3": {"Vzz_1e21_V_per_m2": 5.16, "asymmetry": 0.7}, "Se4": {"Vzz_1e21_V_per_m2": 36.2, "asymmetry": 0.19}, "Se5": {"Vzz_1e21_V_per_m2": 21.5, "asymmetry": 0.16}}}, "ground_state": {"method": "r²SCAN+rVV10", "program": "dft", "energy_above_hull_meV_per_atom": 36, "magnetic_order": "none"}, "notes_on_the_results": {"notes": ["By Löwdin's projections, As's p orbital along the axis of Vzz holds 0.93 electrons, and the two across it 0.86 each on average. These counts move charge from anions to cations, so they compare only between sites with like neighbours, and to about 0.03 electron. In our tests an imbalance of under 0.2 electron followed the gradient poorly."]}, "run_times": {"this_property": ["r²SCAN+rVV10 single point with electric field gradients (18 atoms, 80 k-points): 20 s on 16 vCPUs (AMD EPYC).", "r²SCAN+rVV10 single point (18 atoms, 80 k-points): 28 s on 16 vCPUs (AMD EPYC).", "Together these used 13 vCPU-minutes."]}}